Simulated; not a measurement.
{"formula": "TaHSeS", "space_group": "R3m", "property": "spin–orbit splittings at the band edges", "method": {"name": "r²SCAN with spin–orbit coupling", "program": "dft", "known_error": "In our tests on 11 semiconductors with no atom heavier than tellurium, r²SCAN's split-off energies were typically 5% under the measured ones (in Carrier and Wei, arXiv:cond-mat/0403409), while its gaps are usually too narrow, and its spin splittings have had only one test against measurement (Sakano et al., arXiv:1205.3005)."}, "notes": ["The bands, and so the gap, were made self-consistent with spin–orbit coupling, with no atom moved.", "Coordinates of k are in the reciprocal axes of the conventional cell.", "The remaining notes are on the crystal's structure and ground state.", "The gap in r²SCAN+rVV10 is typically 20 to 30% too narrow, by our tests.", "With spin–orbit coupling a gap in r²SCAN+rVV10 is usually too narrow, so it needn't be nearer the real one than the gap without."], "values": {"r²SCAN_gap_without_the_coupling_eV": 2.03, "r²SCAN_gap_with_the_coupling_eV": 1.86, "valence_top_at": "near k = (0, 0.07, 1.43)", "conduction_bottom_at": "near k = (0.18, 0.18, 0.01)", "valence_spin_splitting_meV": 130, "conduction_spin_splitting_meV": 150}, "structure": {"cell": {"a": 3.373, "c": 19.578}, "sites": [["Ta", "3a", 0, 0, 0], ["H", "3a", 0, 0, 0.3365], ["Se", "3a", 0, 0, 0.7574], ["S", "3a", 0, 0, 0.5852]], "relaxed_in": "r²SCAN+rVV10", "starting_structure": "a calculated one from the Alexandria database"}, "ground_state": {"method": "r²SCAN+rVV10", "program": "dft", "energy_above_hull_meV_per_atom": 1, "magnetic_order": "none"}, "notes_on_the_results": {"notes": ["Without the coupling, neither edge is a threefold level that lies clear of the other bands, so no split-off energy is given.", "Spins at the valence edge: the band's two branches lie 127 meV apart. The edge lies 0.159 Å⁻¹ from the zone-boundary point k = (0, 0, 1.5), where time reversal makes them meet, and 177 meV higher than the band there. That is more than the splitting, so the edge has been moved by something else, and no linear coefficient describes it. Close to that point the band's branches part by 2αk, with α of 0.67 eV Å across [0 0 1] and next to nothing along it, which doesn't count as the edge's.", "Spins at the conduction edge: the band's two branches lie 153 meV apart. The edge is a valley away from the k-points at which time reversal makes them meet, so it has no linear coefficient. Of such points the band comes nearest to the edge at the zone-boundary point k = (0, 0, 1.5), 331 meV higher, near which its branches part by 2αk, with α of 0.14 eV Å across [0 0 1] and next to nothing along it."]}, "run_times": {"this_property": ["r²SCAN single point, 2 runs (4 atoms): 7 s (196 k-points) and 9 s (722 k-points) on 4 vCPUs (Intel Xeon).", "r²SCAN single point with band energies, 3 runs (4 atoms, 196 k-points): from 6 s (bands at 22 k-points) to 9 s (bands at 100 k-points) on 4 vCPUs (Intel Xeon), summing to 23 s.", "r²SCAN+SOC single point with band energies (4 atoms, 196 k-points, with a search for the band edges over many further k-points): 12 s on 4 vCPUs (AMD EPYC).", "Together these used 3.4 vCPU-minutes."]}}